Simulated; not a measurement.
{"formula": "Rb2CuAuI6", "space_group": "C2/m", "property": "electric field gradients and quadrupole couplings", "method": {"name": "r²SCAN+rVV10", "program": "dft", "known_error": "These runs use's own PAW data, which differ from the ground state's."}, "notes": ["The gradients are for atoms at rest. Vzz is the tensor's principal value of largest size. A coupling is the size of eQVzz/h, for the isotope's tabulated quadrupole moment Q (Stone, IAEA, INDC(NDS)-0833, 2021). A site's number counts its element's sites in the structure's order.", "Spin–orbit coupling is left out, which can move the gradients at and beside Au and I. In our tests it moved some heavy elements' by next to nothing, and Bi's in Bi₂Se₃ by over half.", "The remaining notes are on the crystal's structure and ground state.", "r²SCAN binds monovalent Cu in halides too weakly against divalent Cu and the metal, by 0.3 to 0.5 eV for each Cu atom in our tests against measurement. So it makes the real CuCl, CuBr and CuI unstable, and halides with less Cu too stable.", "r²SCAN+rVV10 puts Cu's and Ag's filled d levels too high, so such a compound's gap is typically 1 to 2 eV too narrow, and can close."], "values": {"sites": {"Rb": {"Vzz_1e21_V_per_m2": -1.04, "asymmetry": 0.43, "isotope": "87Rb", "quadrupole_coupling_size_MHz": 3.36, "highest_NQR_line_MHz": 1.73}, "Cu": {"Vzz_1e21_V_per_m2": -5.79, "asymmetry": 0.23, "isotope": "63Cu", "quadrupole_coupling_size_MHz": 30.8, "highest_NQR_line_MHz": 15.5}, "Au": {"Vzz_1e21_V_per_m2": 7.58, "asymmetry": 0.08, "Vzz_axis": "at 88° to its shortest bond (to I)", "isotope": "197Au", "quadrupole_coupling_size_MHz": 100, "highest_NQR_line_MHz": 50.2}, "I1": {"Vzz_1e21_V_per_m2": 38.9, "asymmetry": 0.01, "isotope": "127I", "quadrupole_coupling_size_MHz": 646, "highest_NQR_line_MHz": 194}, "I2": {"Vzz_1e21_V_per_m2": 79.9, "asymmetry": 0.06, "isotope": "127I", "quadrupole_coupling_size_MHz": 1329, "highest_NQR_line_MHz": 398}}}, "structure": {"cell": {"a": 13.433, "b": 7.91, "c": 8.331, "beta": 120.15}, "sites": [["Rb", "4i", 0.2311, 0, 0.7292], ["Cu", "2a", 0, 0, 0], ["Au", "2d", 0, 0.5, 0.5], ["I", "4i", 0.2121, 0, 0.1513], ["I", "8j", 0.0347, 0.2619, 0.3037]], "relaxed_in": "r²SCAN+rVV10", "starting_structure": "a calculated one, made by putting other elements into a structure from the Materials Project or the Crystallography Open Database and relaxing it with the learned potential PET-OMat"}, "ground_state": {"method": "r²SCAN+rVV10", "program": "dft", "energy_above_hull_meV_per_atom": 12, "magnetic_order": "none"}, "notes_on_the_results": {"notes": ["By Löwdin's projections in the DFT code, Au's d orbitals hold 9.56 electrons, and dxy + dx²−y² − (dxz + dyz)/2 − dz² is −0.33, with z along the axis of Vzz. These counts move charge from anions to cations, so they compare only between sites with like neighbours, and to about 0.03 electron. A positive imbalance makes Vzz more positive, but uneven p orbitals, which aren't counted, often outweigh it.", "The gradient at Au is less sure than the known error says. Those of linear gold(I) were 11 to 38% too small, and those of square-planar gold(III) up to 1.9 mm/s off, most of all where the measured one is near zero."]}, "run_times": {"this_property": ["r²SCAN+rVV10 single point with electric field gradients (10 atoms, 5×5×5 k-mesh): 56 s on 4 vCPUs (Intel Xeon).", "r²SCAN+rVV10 single point (10 atoms, 5×5×5 k-mesh): 23 s on 16 vCPUs (Intel Xeon).", "Together these used 9.9 vCPU-minutes."]}}